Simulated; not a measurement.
{"title": "The residual resistivity of Ti (hcp) with P on sites of Ti, 6.2 for each 100 of all its sites", "composition, at.%": {"Ti": 93.8, "P": 6.2}, "the perfect crystal": "Ti (hcp), P6_3/mmc (194)", "series": ["The residual resistivity of Ti (hcp) with P on sites of Ti", "The residual resistivity of Ti (hcp) with defects, about 6 for each 100 of all the crystal's sites", "The residual resistivity of metals with P on sites of the host, about 6 for each 100 of all the crystal's sites"], "method": "The Kubo–Greenwood formula, summed by our own script on the levels and velocities of plane-wave PAW DFT in VASP 6.6.1, in r²SCAN, PBEsol and LDA, all on structures that PBEsol relaxed at 400 eV on 2×2×2 k-points. Each method has one self-consistent run on each cell, on 8 other inequivalent k-points, at 400 eV, with a Gaussian smearing of 0.1 eV and the PBE PAW datasets P and Ti_pv. The runs have no spin, and no moments were tried. A periodic cell conducts perfectly by itself, so each one's conductivity, as a mean over directions, was summed with an added scattering rate η of 0.1 to 0.5 eV (a Lorentzian's half width), and fitted to 1/(ρ + aη) + cη. The result is the cells' mean ρ, and the extrapolation is our own. The atoms are at rest, so it leaves out phonons, as well as grain boundaries, surfaces, spin–orbit coupling and localisation beyond the cell.", "structures found by": "Three supercells of different shapes each had 192 Ti sites. In each, 12 random Ti atoms were replaced by P. Each cell was shaken and relaxed on the learned potential PET-MAD, and PBEsol then relaxed its atoms and its cell. The disorder is frozen in, and wasn't annealed. We didn't calculate whether the crystal would hold so much, or would hold it in this form, so a real film may instead have other defects, clusters or a second phase.", "our tests": "We compared about 680 of our results with about 3 defects for each 100 sites, in PBEsol, with the dilute limit by another method and program, which they needn't match exactly. In hosts with ample carriers, about 530 defects with no spin gave a median of 0.99 times that limit, with four fifths between 0.78 and 1.22 times, and all between 0.3 and 2.5. Another 70 weak scatterers, whose limit is under 5 µΩ·cm, gave 0.8 to 2.3 times, and 34 that were run with spin 0.2 to 1.9. In semimetals and other hosts with few carriers, 46 gave 0.1 to 3.3 times. That leaves out the cases that we call unresolved and ten whose guests lay in another place, and no larger amount was compared. The functionals share these errors, so their spread is no bound on them.", "lab check": "This method narrowly passed its lab check on crystals. r²SCAN (or PBEsol, for three with moments) was off by a factor of 1.32 on average, where our limit for passing is 1.35, against the measured residual resistivities of 21 crystals with 2 to 26% of vacancies or solutes. It gave 0.6 to 1.3 times the measured value, but 3.5 times for one nitride whose perfect crystal is unstable. It put in the right order all ten pairs that differ only in amount, and whose measured values differ by over 20%. None had interstitials or exchanged atoms, and none was of NiAl, TiN, Ru, Mo, Rh or Ir.", "doubts": ["Some of these results are doubtful; see the notes after them."], "results": {"r²SCAN": {"the residual resistivity, in µΩ·cm": 161, "the same from each cell alone, µΩ·cm": [161, 153, 168], "the same from η of 0.2 to 0.6 eV, µΩ·cm": 162, "the same for the perfect crystal, which should give zero, µΩ·cm": 4.4, "states at the Fermi level, per eV and atom": 0.96, "the perfect crystal's states there": 0.77}, "PBEsol": {"the residual resistivity, in µΩ·cm": 144, "the same from each cell alone, µΩ·cm": [145, 140, 149], "the same from η of 0.2 to 0.6 eV, µΩ·cm": 145, "the same for the perfect crystal, which should give zero, µΩ·cm": 6.5, "states at the Fermi level, per eV and atom": 1.1, "the perfect crystal's states there": 0.94}, "LDA": {"the residual resistivity, in µΩ·cm": 140, "the same from each cell alone, µΩ·cm": [141, 136, 144], "the same from η of 0.2 to 0.6 eV, µΩ·cm": 141, "the same for the perfect crystal, which should give zero, µΩ·cm": 6.9, "states at the Fermi level, per eV and atom": 1.1, "the perfect crystal's states there": 0.99}}, "the methods' range, as % of their mean": 14, "the resistivity over the number of defects for each 100 of all the sites, µΩ·cm": {"r²SCAN": 26, "PBEsol": 23, "LDA": 22}, "each element's rough share of the states at the Fermi level within the atoms' spheres, in r²SCAN, %": {"Ti": 100, "P": 0}, "the relaxed cells, in PBEsol": {"density, g/cm³": 4.79, "the perfect crystal's density, g/cm³": 4.75, "swelling over the perfect crystal with as many sites, % by volume (unsure by 0.5 points or more)": -2.9, "the largest principal strain of any cell against the perfect crystal, at equal volumes, % (unsure by up to 2 points)": 5.1, "rms move of the atoms from their sites, Å": 0.27, "shortest and typical distance from an atom of the first element to the nearest of the second, Å": {"P–P": [3.06, 3.93], "P–Ti": [2.49, 2.56], "Ti–Ti": [2.51, 2.71]}}, "the first cell": {"vectors, Å": [[11.564, -0.023, 9.046], [-5.763, -10.009, 9.047], [5.755, -9.95, -8.988]], "atoms, Å": [["P", -0.03, -13.4, 5.78], ["P", 5.74, -13.45, 1.33], ["P", 5.55, -11.49, -1.29], ["P", 4.3, -10.83, 10.18], ["P", 6.14, -6.86, -1.04], ["P", 10.59, -10.82, 1.43], ["P", 10.0, -9.15, -1.23], ["P", 2.83, -16.55, -1.1], ["P", 7.24, -4.18, 3.38], ["P", 1.75, -9.31, -1.09], ["P", 11.53, -6.3, 7.97], ["P", -1.48, -4.15, 3.42], ["Ti", 1.48, -15.77, 1.13], ["Ti", 2.83, -16.63, 3.4], ["Ti", -0.07, -13.3, 1.19], ["Ti", 1.37, -14.12, 3.51], ["Ti", 1.22, -14.34, 7.94], ["Ti", -1.44, -10.88, 5.71], ["Ti", 0.15, -11.76, 7.91], ["Ti", -2.81, -8.19, 5.72], ["Ti", -1.45, -9.18, 7.91], ["Ti", 2.88, -18.21, 1.12], ["Ti", 4.37, -19.23, 3.42], ["Ti", 4.21, -15.7, 5.62], ["Ti", 5.71, -16.72, 7.88], ["Ti", 2.76, -13.2, 1.2], ["Ti", 4.2, -13.99, 3.42], ["Ti", 2.67, -13.2, 5.75], ["Ti", 4.16, -14.3, 7.94], ["Ti", 1.42, -10.75, 1.15], ["Ti", 2.84, -11.52, 3.41], ["Ti", 1.39, -10.77, 5.66], ["Ti", 2.96, -11.52, 7.96], ["Ti", 1.54, -10.71, 10.19], ["Ti", 2.94, -11.83, 12.37], ["Ti", 0.08, -8.23, 0.57], ["Ti", 1.36, -9.09, 3.29], ["Ti", 0.03, -8.26, 5.57], ["Ti", 1.38, -9.05, 7.85], ["Ti", 0.06, -8.29, 10.18], ["Ti", 1.41, -9.17, 12.45], ["Ti", -1.6, -5.66, 5.69], ["Ti", -0.29, -6.7, 7.88], ["Ti", 4.24, -15.75, 1.15], ["Ti", 5.7, -16.79, 3.59], ["Ti", 2.73, -13.34, -3.47], ["Ti", 4.41, -13.94, -0.89], ["Ti", 7.22, -15.84, 5.72], ["Ti", 8.69, -16.61, 7.99], ["Ti", 6.94, -14.29, 3.45], ["Ti", 5.65, -13.32, 5.74], ["Ti", 7.13, -14.14, 8.0], ["Ti", 5.6, -13.25, 10.23], ["Ti", 7.13, -14.19, 12.44], ["Ti", 4.56, -10.54, -3.38], ["Ti", 4.39, -11.19, 1.03], ["Ti", 5.9, -11.76, 3.36], ["Ti", 4.38, -10.78, 5.58], ["Ti", 5.66, -11.64, 7.98], ["Ti", 5.73, -11.51, 12.38], ["Ti", 2.93, -8.39, -3.25], ["Ti", 4.51, -8.96, -0.96], ["Ti", 2.84, -8.35, 1.16], ["Ti", 4.45, -9.21, 3.19], ["Ti", 2.96, -8.35, 5.54], ["Ti", 4.36, -9.19, 7.89], ["Ti", 2.92, -8.4, 10.11], ["Ti", 4.21, -9.26, 12.36], ["Ti", 8.61, -18.26, 5.65], ["Ti", 10.14, -19.06, 7.93], ["Ti", 1.5, -5.81, 1.17], ["Ti", 2.85, -6.49, 3.46], ["Ti", 1.37, -5.75, 5.92], ["Ti", 2.9, -6.68, 7.93], ["Ti", 6.99, -15.71, 0.98], ["Ti", 8.55, -16.58, 3.33], ["Ti", -0.1, -3.29, 1.23], ["Ti", 1.26, -4.19, 3.56], ["Ti", 5.42, -13.18, -3.31], ["Ti", 7.1, -13.58, -1.0], ["Ti", 10.13, -15.79, 10.3], ["Ti", 0.01, -16.65, 3.47], ["Ti", 8.55, -13.34, 5.58], ["Ti", 10.08, -14.16, 7.97], ["Ti", 8.63, -13.37, 10.25], ["Ti", -1.37, -14.16, 3.6], ["Ti", 6.95, -11.07, 0.98], ["Ti", 8.84, -11.55, 3.08], ["Ti", 7.25, -10.89, 5.69], ["Ti", 8.7, -11.77, 7.94], ["Ti", 7.15, -10.81, 10.11], ["Ti", 8.59, -11.63, 12.42], ["Ti", 7.26, -10.8, 14.72], ["Ti", -2.95, -11.63, 7.98], ["Ti", 5.8, -8.15, -3.28], ["Ti", 7.33, -9.4, -1.27], ["Ti", 6.19, -8.29, 1.11], ["Ti", 7.3, -9.3, 3.39], ["Ti", 5.79, -8.32, 5.56], ["Ti", 7.24, -9.06, 7.86], ["Ti", 5.73, -8.48, 10.15], ["Ti", 7.31, -9.11, 12.46], ["Ti", 5.72, -8.42, 14.63], ["Ti", -4.31, -9.04, 7.91], ["Ti", 4.47, -5.86, -2.88], ["Ti", 4.45, -6.11, 0.79], ["Ti", 5.75, -6.62, 3.32], ["Ti", 4.33, -5.84, 5.65], ["Ti", 5.81, -6.68, 7.84], ["Ti", 4.38, -5.86, 10.14], ["Ti", 5.74, -6.77, 12.38], ["Ti", 10.09, -15.9, 5.71], ["Ti", 11.66, -16.61, 8.0], ["Ti", -2.83, -13.31, 5.66], ["Ti", 4.18, -3.98, -1.01], ["Ti", 2.74, -3.35, 1.24], ["Ti", 4.49, -4.27, 3.23], ["Ti", 3.01, -3.45, 5.54], ["Ti", 4.19, -4.15, 7.92], ["Ti", 8.46, -13.52, 1.32], ["Ti", 10.15, -14.21, 3.51], ["Ti", 1.47, -0.74, 1.17], ["Ti", 2.96, -1.71, 3.4], ["Ti", 7.22, -11.16, -3.3], ["Ti", 9.06, -11.57, -0.52], ["Ti", 0.02, -18.3, 1.23], ["Ti", 7.22, -9.23, -5.42], ["Ti", 11.57, -13.36, 5.81], ["Ti", 1.6, -14.13, -1.09], ["Ti", 11.64, -11.86, 3.53], ["Ti", 10.06, -10.99, 5.6], ["Ti", 11.67, -11.48, 8.0], ["Ti", 10.14, -10.84, 10.26], ["Ti", -0.02, -11.77, 3.55], ["Ti", 8.86, -8.24, -3.4], ["Ti", 8.84, -8.97, 1.11], ["Ti", 10.44, -9.26, 3.5], ["Ti", 8.71, -8.28, 5.54], ["Ti", 9.94, -9.35, 7.86], ["Ti", 8.68, -8.32, 10.2], ["Ti", -1.39, -9.12, 3.37], ["Ti", 1.45, -15.8, 5.72], ["Ti", 8.69, -6.97, -0.96], ["Ti", 7.23, -5.69, 1.2], ["Ti", 8.65, -6.84, 3.16], ["Ti", 7.38, -5.82, 5.58], ["Ti", 8.94, -6.75, 7.89], ["Ti", 7.23, -5.97, 10.09], ["Ti", 8.7, -6.56, 12.48], ["Ti", 12.92, -15.9, 5.71], ["Ti", 5.89, -3.27, 1.19], ["Ti", 5.83, -3.43, 5.65], ["Ti", 7.23, -4.17, 7.94], ["Ti", 11.38, -13.23, 1.15], ["Ti", 12.96, -14.24, 3.35], ["Ti", -1.34, -10.9, 10.18], ["Ti", 5.85, -1.77, 3.51], ["Ti", 9.94, -10.85, -3.19], ["Ti", 11.59, -11.25, -0.95], ["Ti", 12.86, -10.71, 5.68], ["Ti", 2.99, -11.53, -1.29], ["Ti", 11.48, -8.43, 1.02], ["Ti", 13.11, -9.0, 3.56], ["Ti", 11.71, -8.21, 6.24], ["Ti", 10.23, -5.87, 1.14], ["Ti", 11.59, -6.76, 3.48], ["Ti", 10.23, -5.9, 5.67], ["Ti", 10.14, -5.72, 10.24], ["Ti", -0.05, -6.56, 3.37], ["Ti", 2.84, -13.24, 10.11], ["Ti", 9.89, -4.35, 3.37], ["Ti", 8.59, -3.36, 5.6], ["Ti", 10.1, -4.11, 7.91], ["Ti", 8.72, -3.34, 10.26], ["Ti", 7.31, -0.82, 5.65], ["Ti", 8.65, -1.68, 7.96], ["Ti", 13.09, -10.77, 1.38], ["Ti", 14.59, -11.65, 3.58], ["Ti", 5.76, -18.54, 5.81], ["Ti", 13.16, -9.1, -1.03], ["Ti", 14.47, -8.21, 1.24], ["Ti", 4.36, -9.09, -5.63], ["Ti", 7.21, -15.91, 10.22], ["Ti", 14.55, -6.54, 3.59], ["Ti", 13.01, -5.76, 5.72], ["Ti", 2.45, -6.83, -1.08], ["Ti", 11.51, -3.23, 5.57], ["Ti", 1.35, -4.06, -1.1], ["Ti", 4.29, -10.85, 14.68], ["Ti", 11.54, -1.6, 7.92], ["Ti", 15.87, -10.72, 1.17], ["Ti", 5.78, -11.67, -5.62]]}, "notes_on_the_results": {"doubts": ["In the relaxation up to 10 of a cell's atoms on sites moved by over 0.6 Å, so many of its defects may have changed their form, and the name says only how they began.", "A cell changed its shape by 5%, which a film's surroundings might not allow."]}, "run_times": ["relaxations with the learned potential PET-MAD, and not DFT, 4 runs (192 atoms): 35 to 644 s each on 4 vCPUs (AMD EPYC, Intel Xeon).", "PBEsol relaxation, in VASP, 9 runs (192 atoms): 557 to 12,610 s each on 32 vCPUs (AMD EPYC, Intel Xeon).", "r²SCAN single point with optical matrix elements, in VASP, 6 runs (192 atoms): 4,012 to 7,122 s each on 32 vCPUs (AMD EPYC, Intel Xeon).", "PBEsol single point with optical matrix elements, in VASP, 6 runs (192 atoms): 2,966 to 6,339 s each on 32 vCPUs (AMD EPYC).", "LDA single point with optical matrix elements, in VASP, 6 runs (192 atoms): 2,793 to 4,754 s each on 32 vCPUs (AMD EPYC, Intel Xeon)."]}